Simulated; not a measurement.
{"formula": "Fe3CrSb2(PO4)6", "space_group": "R3", "property": "relaxed structure and formation energy", "method": {"name": "r²SCAN+U (U = 2.5 eV on Fe and 1 eV on Cr)", "program": "dft", "known_error": "On oxides and halides with a U in our tests, it missed measured formation enthalpies by 0.03 eV per atom and volumes by 1% on average. Its competing phases and elements may have used any of our builds. Put on one zero, their energies agreed within 0.13 meV per atom in nine of ten, but about one magnetic run in fifty ended in another state."}, "notes": ["DFT took every step of the relaxation. No distortion of lower symmetry was looked for, except any that an order of spins or orbitals brings, so the crystal may be unstable against one.", "The values with spin–orbit coupling rest on a further run, with no atom moved and the spins started along c. All the others leave it out.", "The hull is built from a list of measured and predicted phases of these elements, in the same method. Most of those were relaxed by a learned potential and then loosely by DFT, which in a few left the potential's cell as it was.", "The energies of the metals with a U, and of O₂, F₂ and Cl₂, each have a shift that is fitted to measured formation enthalpies.", "A label such as Fe1 counts that element's sites, in the structure's order.", "The formation energy is relative to Fe's fitted energy, Cr's fitted energy, rhombohedral Sb, black P (measured enthalpies usually start from red P or else from white P, which lies higher) and O₂'s fitted energy.", "In our tests on oxides, the gap in r²SCAN with a U missed measured ones by 0.5 eV on average, and was about as often too wide as too narrow.", "r²SCAN+U can choose the wrong magnetic order, or give one to a crystal that really has none."], "caution": "Some of these results are doubtful; see the notes after them.", "structure": {"cell": {"a": 8.57, "c": 22.176}, "sites": [["Fe", "3a", 0, 0, 0], ["Fe", "3a", 0, 0, 0.1973], ["Fe", "3a", 0, 0, 0.4995], ["Cr", "3a", 0, 0, 0.6984], ["Sb", "3a", 0, 0, 0.3611], ["Sb", "3a", 0, 0, 0.8624], ["P", "9b", 0.0414, 0.6676, 0.7594], ["P", "9b", 0.0436, 0.3768, 0.2603], ["O", "9b", 0.0264, 0.2101, 0.5357], ["O", "9b", 0.0277, 0.8161, 0.0353], ["O", "9b", 0.0149, 0.1872, 0.2569], ["O", "9b", 0.0161, 0.8305, 0.756], ["O", "9b", 0.1396, 0.6742, 0.8167], ["O", "9b", 0.1423, 0.4677, 0.3175], ["O", "9b", 0.1768, 0.4846, 0.5952], ["O", "9b", 0.1741, 0.6869, 0.0945]], "relaxed_in": "r²SCAN+U (U = 2.5 eV on Fe and 1 eV on Cr)", "before_relaxation": {"source": "a calculated one from the Materials Project", "space_group": "R3", "cell": {"a": 8.672, "c": 21.871}, "sites": [["Fe", "3a", 0, 0, 0], ["Fe", "3a", 0, 0, 0.2013], ["Fe", "3a", 0, 0, 0.4996], ["Cr", "3a", 0, 0, 0.7051], ["Sb", "3a", 0, 0, 0.3502], ["Sb", "3a", 0, 0, 0.8536], ["P", "9b", 0.0424, 0.6668, 0.7668], ["P", "9b", 0.045, 0.3776, 0.2677], ["O", "9b", 0.0063, 0.1987, 0.5418], ["O", "9b", 0.007, 0.8082, 0.0416], ["O", "9b", 0.0208, 0.1853, 0.2691], ["O", "9b", 0.0213, 0.8359, 0.7683], ["O", "9b", 0.141, 0.6746, 0.8257], ["O", "9b", 0.1421, 0.4674, 0.3262], ["O", "9b", 0.1694, 0.481, 0.5985], ["O", "9b", 0.1693, 0.6879, 0.0985]]}}, "values": {"formation_energy_eV_per_atom": -2.178, "energy_above_hull_meV_per_atom": 41, "band_gap_eV": 2.28, "gap_is_direct": false, "least_direct_gap_eV": 2.32, "density_g_per_cm3": 3.65, "volume_Å3_per_atom": 13.06, "magnetic_order": "ferrimagnetic", "kind_of_order_is_decided_in_this_method": false, "net_moment_μB_per_formula_unit": 2.0, "formation_energy_with_spin_orbit_eV_per_atom": -2.175, "band_gap_with_spin_orbit_eV": 2.28, "dimensions_of_bonding": 3, "is_polar": true, "nearest_neighbours_Å": {"P–O": 1.51, "Fe–O": 1.88, "Cr–O": 1.98, "Sb–O": 2.07}, "neighbours": {"Fe1 and Fe3": "6 O (3 at 1.88 and 3 at 2.16 Å) [FeO₆ octahedron, uneven bonds, angles 72 to 104°]", "Fe2": "6 O (3 at 1.99 and 3 at 2.03 Å) [FeO₆ octahedron, angles 82 to 95°]", "Cr": "6 O (3 at 1.98 and 3 at 1.99 Å) [CrO₆ octahedron, angles 83 to 94°]", "Sb1 and Sb2": "6 O (3 at 2.07 to 2.08 and 3 at 2.78 to 2.81 Å) [distorted SbO₃ trigonal pyramid]", "P1 and P2": "4 O at 1.51 to 1.60 Å", "O1, O2 and O5": "1 P at 1.51 to 1.52 Å and 1 Fe at 1.88 to 1.99 Å (P–O–Fe 144 to 154°)", "O3": "1 P at 1.52 Å, 1 Fe at 2.03 Å (P–O–Fe 142°) and 1 Sb at 2.78 Å", "O4": "1 P at 1.52 Å, 1 Cr at 1.99 Å (P–O–Cr 143°) and 1 Sb at 2.81 Å", "O6": "1 P at 1.51 Å and 1 Cr at 1.98 Å (P–O–Cr 155°)", "O7 and O8": "1 P at 1.59 to 1.60 Å, 1 Sb at 2.07 to 2.08 Å and 1 Fe at 2.16 Å"}, "shortest_distances_of_other_pairs_Å": {"Fe–Sb": 3.05, "Cr–Sb": 3.64}, "lowest_mixture_of_other_formulas": [{"formula": "Fe7(PO4)6", "space_group": "P-1", "share_of_atoms": 0.441, "formation_energy_eV_per_atom": -2.199, "structure_is_from": "the Materials Project"}, {"formula": "SbPO4", "space_group": "P2_1/m", "share_of_atoms": 0.226, "formation_energy_eV_per_atom": -2.124, "structure_is_from": "the Materials Project"}, {"formula": "CrSb3(PO4)6", "space_group": "R3", "share_of_atoms": 0.202, "formation_energy_eV_per_atom": -2.208, "structure_is_from": "Alexandria"}, {"formula": "CrPO4", "space_group": "Imma", "share_of_atoms": 0.131, "formation_energy_eV_per_atom": -2.47, "structure_is_from": "the Materials Project"}], "energy_above_that_mixture_meV_per_atom": 41}, "notes_on_the_results": {"notes": ["Through its 6 O, each Fe shares a face with 1 Sb, and corners with 6 P. Through its 6 O, Cr shares a face with 1 Sb, and corners with 6 P. Through its 6 O, Sb1 shares faces with 2 Fe, and corners with 6 P. Through its 6 O, Sb2 shares faces with 1 Fe and 1 Cr, and corners with 6 P. Through its 4 O, each P shares corners with 3 Fe, 1 Cr and 2 Sb.", "Started from a learned potential's guess instead, DFT ends with 19 of the 36 atoms over 0.15 Å from the places that are given, by up to 0.34 Å for O, in a cell that is strained by up to 2%. That is 17 meV lower for all 36 atoms together.", "No other structure of this formula was found to lie lower.", "The magnetic order is undecided, since the lowest states are too close to rank with confidence.", "Occupations of the d shells' natural orbitals, out of 1 for each spin, with U = 1 eV on Cr and 2.5 eV on Fe: Fe1, majority 1.00, 0.99 × 4 and minority 0.21 × 2, 0.11 × 2, 0.08; Fe2, majority 1.00, 0.99 × 4 and minority 0.20 × 2, 0.09 × 2, 0.08; Fe3, majority 1.00, 0.99 × 4 and minority 0.21 × 2, 0.12 × 2, 0.08; Cr, majority 0.98, 0.97 × 2, 0.26 × 2 and minority 0.21 × 2, 0.09 × 2, 0.08.", "The band gap runs from the top of the valence bands at a point near k = (0.29, 0.14, 1.24) in the minority spin to the bottom of the conduction bands at the zone-boundary point k = (0, 0, 1.5) in the other. The least direct gap within one spin lies at a point near k = (0.29, 0.14, 1.24). Here k is in the reciprocal axes of the conventional cell."]}, "run_times": {"relaxation_and_ground_state": ["The learned potential PET-OMat, first guess at the structure, which DFT may not use (36 atoms): 18 s on 4 vCPUs (AMD EPYC).", "r²SCAN+U single point, 80 runs: from 6 s (36 atoms, 25 k-points, spin-polarised, light settings) to 2.9 min (72 atoms, 54 k-points, spin-polarised) on 16 vCPUs (AMD EPYC), summing to 37 min.", "r²SCAN+U relaxation, 5 runs (36 atoms): from 17 s (25 k-points, spin-polarised, 3 steps) to 64 s (3×3×3 k-mesh, spin-polarised, 13 steps) on 16 vCPUs (AMD EPYC), summing to 2.9 min.", "r²SCAN+U single point, 2 runs (36 atoms, 25 k-points, light settings): 70 to 74 s each on 4 vCPUs.", "r²SCAN+U single point (36 atoms, 98 k-points): 68 s on 16 vCPUs (AMD EPYC).", "r²SCAN+U relaxation, 2 runs (36 atoms): 95 s (50 k-points, 2 steps) and 4.8 min (25 k-points, 16 steps) on 16 vCPUs (AMD EPYC).", "r²SCAN+U single point with band energies, 3 runs (36 atoms, spin-polarised): from 17 s (16 k-points, bands at 12 k-points) to 77 s (108 k-points, bands at 46 k-points) on 16 vCPUs (AMD EPYC), summing to 2.7 min.", "r²SCAN+U+SOC single point with band energies (36 atoms, 16 k-points, bands at 12 k-points): 37 s on 16 vCPUs (AMD EPYC).", "Together these used 14 vCPU-hours."]}}